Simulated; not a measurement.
{"formula": "YHfIrO6", "space_group": "P-31c", "property": "magnetic ground state among collinear orders", "method": {"name": "r²SCAN", "program": "dft", "known_error": "On insulators without a U in our tests, it told rightly whether a magnet has a net moment or is an antiferromagnet in 124 of 135, missed measured ordered moments by 0.4 μB on average, and gave an order to 9 of 22 that really have none. Its competing phases and elements may have used any of our builds. Put on one zero, their energies agreed within 0.13 meV per atom in nine of ten, but about one magnetic run in fifty ended in another state."}, "notes": ["The moments are spins alone, and a site's is that within a sphere whose radius is about 0.4 of its atom's shortest bond. That holds only a third to three quarters of a 4d or 5d ion's spin.", "The values with spin–orbit coupling rest on a further run, with no atom moved and the spins started along c. All the others leave it out.", "The magnetic orders were compared without spin–orbit coupling, which is strong on Ir, and can change which is lowest."], "caution": "Some of these results are doubtful; see the notes after them.", "values": {"magnetic_order": "antiferromagnetic", "kind_of_order_is_decided_in_this_method": true, "net_moment_μB_per_formula_unit": 0.0, "site_moments_μB": {"Ir": [0.81, -0.81], "O": [0.17, -0.17, 0.08, -0.08]}, "with_spin_orbit": {"sizes_of_spin_moments_μB": {"Ir": 0.72, "O": 0.1}}, "without_it_on_the_same_k_points": {"sizes_of_spin_moments_μB": {"Ir": 0.81, "O": {"from": 0.07, "to": 0.17}}}, "list_of_orders": [{"order": "the ground state's order (spins opposed in none of the Ir–Ir pairs at 5.23 Å, none at 5.26 Å and all at 5.73 Å)", "energy_meV_per_magnetic_atom": -12.3}, {"order": "parallel spins", "energy_meV_per_magnetic_atom": 0}, {"order": "spins opposed in all of the Ir–Ir pairs at 5.23 Å, half at 5.26 Å and half at 5.73 Å", "energy_meV_per_magnetic_atom": 3.3}, {"order": "spins opposed in none of the Ir–Ir pairs at 5.23 Å, all at 5.26 Å and none at 5.73 Å", "energy_meV_per_magnetic_atom": 13.1}]}, "structure": {"cell": {"a": 5.251, "c": 9.773}, "sites": [["Y", "2b", 0, 0, 0], ["Hf", "2c", "1/3", "2/3", 0.25], ["Ir", "2d", "2/3", "1/3", 0.25], ["O", "12i", 0.0161, 0.3604, 0.6375]], "relaxed_in": "r²SCAN", "starting_structure": "a calculated one from the Alexandria database"}, "ground_state": {"method": "r²SCAN", "program": "dft", "energy_above_hull_meV_per_atom": 95}, "notes_on_the_results": {"notes": ["By their coarse meshes of k-points, the list's energies can be several meV off.", "Spins are parallel out to 5.25 Å, and opposed in all of the Ir–Ir pairs at 5.75 Å and in all at 7.79 Å. The spins form alternating (001) layers, 4.9 Å apart.", "This is the lowest state found from 23 collinear starts. The list's distances and energies, per Ir, are from rougher runs with fewer k-points, on one structure close to the final one. With the two compared states relaxed and with the full k-points, this state lies 12.6 meV per Ir below parallel spins. The list leaves out further states, from +14.4 up. In the list, the state at 0 is a metal.", "The starting structure's symmetry leaves electrons in a partly filled degenerate level, so strains that split it were tried too, and led to this state. Parallel spins weren't found with the same distortion, so the small difference between the two may hold more than a coupling of the spins.", "A distortion to a lower symmetry strains the crystal by up to 0.7% and shifts atoms by up to 0.06 Å, which is averaged out in the structure that is given. Before that averaging, Ir has 6 O (2 at 1.93 and 4 at 1.99 Å).", "Without a U, the gap in r²SCAN of a compound with moments on an open d shell can be several times too narrow.", "By the formula's charges, its Ir has four 5d electrons, and in an octahedron spin–orbit coupling usually leaves such an ion with no moment (J = 0). So the real crystal may well have no moments on Ir, and no order of them. In our tests K₂OsBr₆ and Ba₂YIrO₆ kept their moments even with the coupling, though both are really non-magnetic (Warzanowski et al., doi:10.1103/PhysRevB.108.125120, 2023; and Hammerath et al., arXiv:1707.06027, 2017)."]}}